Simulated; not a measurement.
{"property": "core-level binding energies and their shifts (XPS)", "surface": "bare Ag(111)", "species": "What this step leaves on the surface.", "step": "Dissociative adsorption, on bare Ag(111): AlMe₃ monomer dissociates at its bond to Me", "equation": "AlMe₃ → AlMe₂* + Me*", "notation": "A star marks what is bound to the surface. Me is methyl. AlMe₃ arrives as a monomer. Such compounds can form dimers or chains, and the energies leave out what it takes to part those.", "molecules": ["AlMe₃, trimethylaluminium (TMA)"], "structure_from": "r²SCAN+rVV10 in our DFT code relaxed it, after a search with a learned potential. In that functional the step's energy is -0.07 eV, where a negative one is downhill. That doesn't show that the step occurs, and the product may have lower forms.", "series": ["Core levels after a step on several surfaces: AlMe₃ monomer dissociates at its bond to Me, changing the surface"], "slab": "The slab was cut from the bulk crystal, with 4 atomic layers. The lowest 2 are held at the bulk's places. Here its cell has 64 Ag, Al, 3 C and 9 H in all, on 1.15 nm², which makes 0.87 of the added species per nm².", "definition": "A binding energy is the energy that takes one electron out of that atom's core shell, with the other electrons relaxed and the nuclei held, as in the main line of an X-ray photoelectron spectrum (XPS). It counts from the Fermi level. For a shift from a gas, the clean face's work function is added. A shift is this line less the other, so that a positive one is a higher binding energy. Its initial-state part is the change in the depth of the shell's Kohn–Sham level without a hole, and its final-state part is the rest, which is negative where the hole is better screened. Satellites, multiplets and vibrations are left out.", "method": "Plane-wave PAW DFT in VASP 6.6.1, in r²SCAN, RPBE and PBEsol, all on that one structure, with a cutoff of 450 eV, real-space projectors, Gaussian smearing of 0.15 eV, a shifted 4×4 mesh, and the Coulomb kernel cut off across the vacuum. The PAW files are Ag, Al_GW, C and H. Each energy is the difference of two self-consistent total energies, with and without the hole (ΔSCF). The hole is spherical and has no spin, and the rest of the core is frozen. The runs have no spin. The electron goes to the Fermi level. Our own classical correction, for a charge and its mirror image with the calculated dipole, takes out the repulsion of the hole's periodic images. Charges are Bader's, from critic2, and count the hole's own. They're only a rough guide to a shift, since a hole makes its atom's basin swell, and the border between two atoms of one element moves easily. So a species' gain of Bader electrons overstates what the hole draws from the slab, most of all where its atom is bonded to the surface. A bond here is a distance within about 0.4 Å of the sum of two covalent radii. For H that is 0.3 Å, so a line's fragment may be named without an H that bridges to the surface.", "scale": "The calculation gives only differences, so each functional is made to match one measured line of each element, which no shift depends on: Al 2p3/2 at 72.7 eV from the Fermi level in aluminium (as given by Preobrajenski et al., 2021); C 1s at 290.84 eV in CH4 gas (as given by Wang and Chong, 2025); Ag 3d5/2 at 368.3 eV from the Fermi level in silver (as given by the X-Ray Data Booklet).", "known_errors": "Our lab check was on faces of metals, clean and with atoms or small molecules. r²SCAN missed 19 measured shifts of the substrate's own top atoms by 0.07 eV on average, or 20% of their mean size (RPBE by 0.06 eV and PBEsol by 0.06 eV), and by 0.1 at most, and had the right sign in 15 of the 15 of 0.2 eV or more. It missed 34 binding energies by 0.20 eV on average, or 0.05% (RPBE by 0.26 eV and PBEsol by 0.27 eV), and by 0.7 at most. In a change of those from one species or surface to another it missed by 0.29 eV, or 23% of the changes' mean size. That met our own marks. It had no case like this one, with such a species on this sort of substrate, so these values' errors may be larger. The scale of Al is set in a metallic crystal, and carries over to other materials less well. On such scales r²SCAN's binding energies of gases were off from measurements by -0.1 to +0.1 eV for Sn, -1.2 to -0.3 eV for Ti, -1.1 to -0.3 eV for Cr, +0.3 to +0.4 eV for Fe and +0.2 to +0.9 eV for Co (at most 0.3%), and no other element was tested. A distance between such a line and another element's has that error too, and shifts between like compounds should be surer. On the molecules by which we chose the PAW files, r²SCAN's shifts differed on average from those of all-electron PySCF, whose whole core relaxes, by 0.15 eV for Al (6%; 6 molecules; 0.09 eV in the final-state part alone), 0.05 eV for C (1%; 10 molecules; 0.03 eV in the final-state part alone) and 0.03 eV for Ag (5%; 3 molecules; 0.08 eV in the final-state part alone). In tests on Al, Cu or Ru, a line moved by 0.02 eV on average and 0.07 at most with the holes twice as far apart, at the same coverage (6 holes, in PBEsol); by 0.01 eV on average and 0.02 at most with a finer k-mesh (6 holes, in PBEsol); by 0.04 eV on average and 0.14 at most with a cutoff of 600 eV and exact projectors (6 holes, in r²SCAN). At the top of a tall species the holes' distance moved one by 0.11 eV. No thicker slab of a metal was tested. No shift of a surface species from a free molecule was checked against measurements, and such a one also has the error of the face's vacuum level. The lines are for this coverage, and include the field of the species in the other cells. In three PBEsol tests outside metals, a quarter of the coverage moved a line by 0.14 to 0.37 eV, or 14 to 27% of the species' change to the vacuum level. A line also depends on its structure: bonds 0.02 Å shorter moved one molecule's Hf 4f by 0.22 eV.", "substrate": {"about": "Its own lines are of a hole in a supercell of 64 atoms of the bulk crystal, at the slab's calculated lattice. The scales' crystals have lattices of their own, so even a pure metal's line can differ a little from the one that sets its scale.", "binding_energy_eV": {"Ag 3d5/2": {"r²SCAN": 368.31, "RPBE": 368.31, "PBEsol": 368.31}}, "clean_face's_work_function_eV": {"r²SCAN": 4.43, "RPBE": 4.24, "PBEsol": 4.59}, "work_function_with_the_species_in_r²SCAN_eV": 4.38}, "lines": [{"line": "Al 2p3/2", "atom": "Al1", "which_is": "Al in C2H6Al, bonded to 2 C, and to 3 Ag of the surface", "atoms_like_it_with_itself": 1, "bond_lengths_ang": {"C": [1.97, 1.97], "surface Ag": [2.75, 2.75, 2.75]}, "height_over_the_clean_face's_outermost_heavy_atom_ang": 2.2, "binding_energy_eV": {"r²SCAN": 72.75, "RPBE": 72.8, "PBEsol": 72.78}, "shifts": [{"from": "free AlMe3's Al bonded to 3 C", "eV": {"r²SCAN": -2.16, "RPBE": -2.23, "PBEsol": -1.94}, "initial-state_part_in_r²SCAN_eV": 1.08, "final-state_part_in_r²SCAN_eV": -3.24}], "in_r²SCAN": {"bader_charge_without_and_with_the_hole_e": [1.93, 1.33], "species'_gain_of_bader_electrons_with_the_hole": 1.29, "correction_for_the_hole's_images_already_included_eV": -0.01}}, {"line": "C 1s", "atom": "C2", "which_is": "C in CH3, bonded to 3 H, and to Ag of the surface", "atoms_like_it_with_itself": 1, "bond_lengths_ang": {"H": [1.09, 1.09, 1.09], "surface Ag": [2.18]}, "height_over_the_clean_face's_outermost_heavy_atom_ang": 2.3, "binding_energy_eV": {"r²SCAN": 282.58, "RPBE": 282.67, "PBEsol": 282.7}, "shifts": [{"from": "free AlMe3's C bonded to 3 H and Al", "eV": {"r²SCAN": -2.44, "RPBE": -2.53, "PBEsol": -2.25}, "initial-state_part_in_r²SCAN_eV": 1.02, "final-state_part_in_r²SCAN_eV": -3.46}], "in_r²SCAN": {"bader_charge_without_and_with_the_hole_e": [-0.22, -1.16], "species'_gain_of_bader_electrons_with_the_hole": 0.73, "correction_for_the_hole's_images_already_included_eV": -0.02}}, {"line": "C 1s", "atom": "C3", "which_is": "C in C2H6Al, bonded to 3 H and Al", "atoms_like_it_with_itself": 2, "bond_lengths_ang": {"H": [1.09, 1.09, 1.1], "Al": [1.97]}, "height_over_the_clean_face's_outermost_heavy_atom_ang": 3.2, "binding_energy_eV": {"r²SCAN": 283.23, "RPBE": 283.31, "PBEsol": 283.25}, "shifts": [{"from": "free AlMe3's C bonded to 3 H and Al", "eV": {"r²SCAN": -1.79, "RPBE": -1.89, "PBEsol": -1.7}, "initial-state_part_in_r²SCAN_eV": 0.49, "final-state_part_in_r²SCAN_eV": -2.28}], "in_r²SCAN": {"bader_charge_without_and_with_the_hole_e": [-0.73, -1.38], "species'_gain_of_bader_electrons_with_the_hole": 0.58, "correction_for_the_hole's_images_already_included_eV": -0.08}}, {"line": "Ag 3d5/2", "atom": "Ag4", "which_is": "surface Ag bonded to 9 Ag, and to Al of the species", "atoms_like_it_with_itself": 3, "bond_lengths_ang": {"Ag": "2.85 to 2.91", "species Al": [2.75]}, "height_over_the_clean_face's_outermost_heavy_atom_ang": 0.0, "binding_energy_eV": {"r²SCAN": 368.35, "RPBE": 368.36, "PBEsol": 368.36}, "shifts": [{"from": "the substrate's own line", "eV": {"r²SCAN": 0.03, "RPBE": 0.05, "PBEsol": 0.04}, "initial-state_part_in_r²SCAN_eV": 0.02, "final-state_part_in_r²SCAN_eV": 0.01}], "in_r²SCAN": {"bader_charge_without_and_with_the_hole_e": [-0.11, 0.31], "range_of_the_like_atoms'_initial-state_shifts_from_this_one_eV": [-0.01, 0.08], "correction_for_the_hole's_images_already_included_eV": 0.0}}, {"line": "Ag 3d5/2", "atom": "Ag5", "which_is": "surface Ag bonded to 9 Ag, and to C of the species", "atoms_like_it_with_itself": 1, "bond_lengths_ang": {"Ag": "2.89 to 2.98", "species C": [2.18]}, "height_over_the_clean_face's_outermost_heavy_atom_ang": 0.2, "binding_energy_eV": {"r²SCAN": 368.11, "RPBE": 368.16, "PBEsol": 368.18}, "shifts": [{"from": "the substrate's own line", "eV": {"r²SCAN": -0.2, "RPBE": -0.16, "PBEsol": -0.14}, "initial-state_part_in_r²SCAN_eV": 0.04, "final-state_part_in_r²SCAN_eV": -0.24}], "in_r²SCAN": {"bader_charge_without_and_with_the_hole_e": [0.07, 0.51], "correction_for_the_hole's_images_already_included_eV": 0.0}}], "agreement_of_the_functionals": {"shifts_whose_sign_they_agree_on": 4, "shifts_whose_sign_they_disagree_on": 0, "other_shifts_within_0.1_eV_of_zero_in_one_or_more": 1, "their_mean_span": "0.17 eV, or 13% of the shifts' mean size"}, "clean_face's_top_atoms'_binding_energies_in_r²SCAN_eV": ["Ag bonded to 9 Ag, 0.0 Å deep: 368.14", "Ag bonded to 12 Ag, 2.3 Å deep: 368.39"], "structure": {"about": "In Å, with z along the outward normal. The atoms with lines are numbered, and the rest of the species and the slab's nearest atoms follow.", "cell_ang": [[11.53, 0.0, 0.0], [-5.765, 9.985, 0.0], [0.0, 0.0, 22.0]], "atoms": ["Al1 0.00 0.00 0.00", "C2 -0.01 -3.42 0.13", "C3 1.67 -0.06 1.04", "Ag4 1.43 -0.75 -2.22", "Ag5 -0.01 -3.27 -2.04", "H 0.88 -2.92 0.52", "H 0.01 -4.47 0.41", "H -0.92 -2.96 0.52", "C -1.69 -0.06 1.02", "H -1.51 -0.48 2.02", "H -2.48 -0.64 0.54", "H -2.07 0.96 1.13", "H 1.50 -0.52 2.01", "H 2.50 -0.58 0.55", "H 2.01 0.97 1.20", "Ag -1.44 -0.75 -2.22", "Ag -0.01 1.71 -2.16", "Ag 1.42 -2.44 -4.53", "Ag 2.88 0.06 -4.56", "Ag 0.00 0.06 -4.59", "Ag 4.32 -0.77 -2.22", "Ag 2.89 1.74 -2.20", "Ag -1.46 -5.77 -2.21", "Ag 1.45 -5.77 -2.21", "Ag 2.90 -3.27 -2.22", "Ag -2.91 -3.27 -2.22", "Ag 0.00 -4.91 -4.53", "Ag -1.43 -2.45 -4.53", "Ag 7.20 -0.77 -2.22", "Ag 2.87 -8.25 -2.20"]}, "run_times": ["the ground state of a slab in VASP, in PBEsol and then RPBE and then r²SCAN (77 atoms): 2,195 s on 16 vCPUs (AMD EPYC).", "a core hole of a slab in VASP, in PBEsol and then RPBE and then r²SCAN, 5 runs (77 atoms): 1,177 to 1,878 s each on 16 vCPUs (AMD EPYC, Intel Xeon)."]}